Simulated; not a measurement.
{"title": "Diffusion of Sb through RuTi, by Ti vacancies", "series": ["Guests in RuTi, on the Ti site", "Sb in intermetallic compounds, on a host atom's site"], "method": "Plane-wave PAW DFT in our DFT code, in a neutral periodic cell of the ideal crystal, of fixed size, at 0 K, with no zero-point energy or spin–orbit coupling. The learned potential PET-OMat-S 1.0 proposed starting structures, and gives none of the values. r²SCAN relaxed them with quicker settings: a 2×2×2 k-mesh, a smearing of 0.2 eV, coarser grids, larger cores for a host's late metals, and plane waves that fade out around 390 eV. r²SCAN's energies are single points at those structures, on a 5×5×5 mesh (interpolated from a coarser one) with that cutoff at 450 eV and a search for lower electronic and magnetic states, and are extrapolated from a smearing of 0.1 eV to none. PBEsol, RPBE and optB86b-vdW gave single points on the coarse mesh, with spin only where r²SCAN has moments and with those structures stretched to each one's own lattice, and take r²SCAN's correction for the mesh.", "search": "The potential found 8 forms and tried 42 paths between them. r²SCAN then made 9 relaxations, screened the saddles that could matter by single points, and made 3 climbing-image elastic bands, from bent starts. No saddle's vibrations were calculated. The search allows one vacancy, within 5.6 Å of the guest, and at most one host atom on a wrong site, so it leaves out clusters of vacancies. This is diffusion through the perfect lattice, while in a real film grain boundaries are often much faster.", "definitions": "The migration barrier is the highest saddle of the lowest path found on which the guest can travel without end, over the defect's lowest form. The pair has to travel as a whole, so the vacancy must also get round the guest, or leave it and come back. A binding energy is positive where the two attract. The activation energies are the highest saddle over the lone guest on its site, with and without the cost of making the vacancy, and hold at low temperature while few guests are paired. But where a vacancy costs less than the binding energy, most guests on these sites are paired in equilibrium, so the one with equilibrium vacancies counts from the pair, and equals the migration barrier. Clusters aren't allowed for. A guest that prefers another sort of site has to pay that difference too. A removed host atom goes to a reservoir at either of two limits. Each is where the host meets that pure element (hexagonal close-packed Ru; hexagonal close-packed Ti) or, if that comes first, where the other element's vacancies cost nothing. Each method has its own limits, which are named as in r²SCAN. These are outer bounds, which ignore antisites, the host's other compounds and any that the guest would form. A relaxation volume is by how much the defect would swell a free crystal, and directions are on the conventional cell's three axes.", "known_errors": "Against measurements, the main method's activation energies with equilibrium vacancies, taken at a pure element's chemical potential or midway between the two and not at these records' narrower limits, were 51% off on average (2.25 eV, and at worst 101% too high, for Mo in MoSi₂) for 10 cases in TiC, ZrC, NbC, NiAl, MoSi₂, TiSi₂, CoSi₂ and TiN, and 9 were too high. That misses our mark for the values. The other functionals erred alike. The cell's size and the search's limits explain a part. The rest, which wasn't tested, is probably that real samples are off stoichiometry, and diffuse by clusters of defects or along boundaries. So diffusion in a real film may be many decades faster. The barrier wasn't checked apart from the other terms. In tests, a final mesh 1.6 times as dense moved 9 barriers by 0.01 eV on average (0.4% of their size, and 0.03 eV at most), and 21 vacancies' formation energies by 0.03 eV on average (1.4% of their size, and 0.13 eV at most). Cells of twice the size moved 14 barriers by 0.09 eV on average (3.0% of their size, and 0.39 eV at most), and 12 vacancies' formation energies by 0.07 eV on average (2.3% of their size, and 0.29 eV at most). VASP in our DFT code's place moved 7 barriers by 0.01 eV on average (0.3% of their size, and 0.02 eV at most), and 4 vacancies' formation energies by 0.01 eV on average (0.3% of their size, and 0.02 eV at most). The search can miss a lower path or form. Of 53 routes that a test searched again, twice as hard and with other potentials, 4 ended with a saddle or a resting form over 0.1 eV lower, and 2 with one that much higher, by up to 23% of the barrier. Binding energies are less sure in proportion. The denser mesh moved 7 of them by 0.03 eV on average (9% of their size, and 0.06 eV at most), and the larger cells moved 10 by 0.04 eV (10%, and 0.14 eV at most).", "host": {"name": "RuTi", "structure": "CsCl type", "space_group": "Pm-3m (221)", "r²SCAN lattice constants, Å": [3.066, 3.066, 3.066], "r²SCAN bulk modulus, GPa": 229, "supercell": "108 sites, at least 13.01 Å from their images", "formation energy, eV per atom": {"r²SCAN": -0.85, "PBEsol": -0.75, "RPBE": -0.74, "optB86b-vdW": -0.76}, "r²SCAN mean Bader charges, e": {"Ru": -1.45, "Ti": 1.45}, "r²SCAN chemical potentials, in eV from the pure elements'": {"Ru-rich": {"Ru": 0.0, "Ti": -1.7}, "Ti-rich": {"Ru": -1.7, "Ti": 0.0}}}, "values": {"migration barrier, eV": {"r²SCAN": 2.81, "PBEsol": 2.77, "RPBE": 2.57, "optB86b-vdW": 2.69}, "vacancy's formation energy, eV": {"against pure Ti": {"r²SCAN": 3.86, "PBEsol": 3.66, "RPBE": 3.38, "optB86b-vdW": 3.44}, "Ru-rich": {"r²SCAN": 2.16, "PBEsol": 2.15, "RPBE": 1.9, "optB86b-vdW": 1.91}, "Ti-rich": {"r²SCAN": 3.86, "PBEsol": 3.66, "RPBE": 3.38, "optB86b-vdW": 3.44}}, "activation energy with equilibrium vacancies, eV": {"Ru-rich": {"r²SCAN": 4.63, "PBEsol": 4.67, "RPBE": 4.18, "optB86b-vdW": 4.36}, "Ti-rich": {"r²SCAN": 6.32, "PBEsol": 6.17, "RPBE": 5.66, "optB86b-vdW": 5.88}}, "binding energy of the lowest pair, eV": {"r²SCAN": 0.34, "PBEsol": 0.26, "RPBE": 0.28, "optB86b-vdW": 0.25}, "activation energy at a fixed concentration of vacancies, eV": {"r²SCAN": 2.46, "PBEsol": 2.51, "RPBE": 2.28, "optB86b-vdW": 2.45}, "r²SCAN binding energy of a pair 5.31 Å apart, partly with the quicker settings, eV": 0.04, "the path's highest hop that moves the guest": {"in which": "the guest moves 2.91 Å", "its top over the lowest pair, eV": {"r²SCAN": 2.81, "PBEsol": 2.75, "RPBE": 2.49, "optB86b-vdW": 2.61}}, "directions": "That barrier is for travel in all three dimensions.", "agreement": "r²SCAN, PBEsol, RPBE and optB86b-vdW put the migration barrier from 2.57 to 2.81 eV, a spread of 9% of r²SCAN's value."}, "rates": {"about": "Each is log₁₀ of a rate in s⁻¹, as ν exp(−E/kT) with that functional's energy. ν is 3.6 THz, the frequency in a sine-shaped well of the limiting hop's r²SCAN height, length and mass. That leaves out the entropy and the number of equivalent hops, which can add two or more decades, and an error of 0.1 eV is 0.75 decades at 400 °C.", "one pair's passages over the highest saddle": {"100 °C": {"r²SCAN": -25.4, "PBEsol": -24.9, "RPBE": -22.1, "optB86b-vdW": -23.8}, "400 °C": {"r²SCAN": -8.5, "PBEsol": -8.2, "RPBE": -6.7, "optB86b-vdW": -7.6}, "800 °C": {"r²SCAN": -0.6, "PBEsol": -0.5, "RPBE": 0.5, "optB86b-vdW": -0.1}}}, "the lowest form, in r²SCAN": {"form": "The guest is on a site of Ti, 0.08 Å from its centre. Empty site: Ti (3.0 Å from the guest).", "guest's nearest atoms' distances, Å": {"Ru": [2.66, 2.66, 2.66, 2.66, 2.73, 2.73, 2.74, 2.74], "Ti": [3.06, 3.06, 3.06, 3.06, 3.14]}, "guest's Bader charge, e": 0.15, "guest's Bader volume, Å³": 17.4, "guest's moment, μB": 0.0, "relaxation volume, Å³": -2.2, "atoms around the guest (x y z from it, Å)": "Ru 1.58 -1.46 1.58; Ru -1.58 -1.46 -1.58; Ru -1.58 -1.46 1.58; Ru 1.58 -1.46 -1.58; Ru 1.55 1.64 1.55; Ru -1.55 1.64 -1.55; Ru 1.55 1.64 -1.55; Ru -1.55 1.64 1.55; Ti 3.06 0.07 0.00; Ti -3.06 0.07 0.00; Ti 0.00 0.07 3.06; Ti 0.00 0.07 -3.06; Ti 0.00 3.14 0.00"}, "the highest saddle, in r²SCAN": {"on a hop in which": "the guest moves 2.91 Å", "guest's nearest atoms' distances, Å": {"Ru": [2.42, 2.42, 2.42, 2.42]}, "guest's Bader charge, e": 0.41, "guest's Bader volume, Å³": 19.6, "guest's moment, μB": 0.0, "relaxation volume, Å³": 4.8, "atoms around the guest (x y z from it, Å)": "Ru -1.71 0.00 1.71; Ru 1.71 0.00 1.71; Ru 1.71 0.00 -1.72; Ru -1.71 0.00 -1.72; Ti 3.04 -1.56 0.00; Ti 3.04 1.56 0.00; Ti -3.04 -1.56 0.00; Ti -3.04 1.56 0.00; Ti 0.00 -1.57 3.04; Ti 0.00 1.57 3.04; Ti 0.00 -1.57 -3.05; Ti 0.00 1.57 -3.05"}, "path": {"about": "Energies here are r²SCAN's with the quicker settings, over form A, which is the lowest with the final ones. These hops can be repeated without end, and each round advances the guest by 2.17 Å along [0 1 1] on average.", "forms": {"A": {"energy, eV": 0.0, "form": "The guest is on a site of Ti, 0.08 Å from its centre. Empty site: Ti (3.0 Å from the guest)."}, "B": {"energy, eV": 0.22, "form": "The guest is on a site of Ti, 0.02 Å from its centre. Empty site: Ti (4.3 Å from the guest)."}}, "hops": [{"from": "A", "to": "B", "in which": "an atom of Ti moves 2.89 Å", "top, eV": 2.79}, {"from": "B", "to": "A", "in which": "an atom of Ti moves 2.89 Å", "top, eV": 2.79}, {"from": "A", "to": "A", "in which": "the guest moves 2.91 Å", "top, eV": 2.81}]}, "run_times": ["r²SCAN relaxation of the perfect supercell, in our DFT code (108 atoms): 68 s on 16 vCPUs (AMD EPYC).", "r²SCAN single points at the full cutoff, on the fine mesh with a search for lower electronic states, and on the coarse mesh, in our DFT code, 2 runs (107 to 108 atoms): 961 to 984 s each on 16 vCPUs (AMD EPYC).", "single points in PBEsol, RPBE, optB86b-vdW, in our DFT code, 2 runs (107 to 108 atoms): 192 to 217 s each on 8 vCPUs (AMD EPYC).", "relaxations of a reference crystal or molecule in each functional, in our DFT code, 8 runs (2 to 6 atoms): 6 to 57 s each on 8 vCPUs (AMD EPYC).", "a search for forms and paths with the learned potential PET-OMat-S 1.0, which only proposes structures (107 atoms): 489 s on 8 vCPUs (AMD EPYC).", "a stretch of the search for the lowest path, which is many r²SCAN relaxations and elastic bands, in our DFT code (107 atoms): 92 s on one H100.", "r²SCAN single points at the full cutoff, on the fine mesh with a search for lower electronic states, and on the coarse mesh, in our DFT code, 4 runs (107 to 108 atoms): 41 to 55 s each on one H100.", "single points in PBEsol, RPBE, optB86b-vdW, in our DFT code, 2 runs (107 to 108 atoms): 11 to 21 s each on one H100.", "a search for single sites' forms with the learned potential PET-OMat-S 1.0, which only proposes structures, 2 runs (107 to 108 atoms): 37 to 243 s each on 4 vCPUs (AMD EPYC).", "r²SCAN relaxations of one site, in our DFT code, 2 runs (107 to 108 atoms): 91 to 157 s each on 8 vCPUs (AMD EPYC, AMD EPYC 9755)."]}